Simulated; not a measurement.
{"formula": "BaSr2GaO4F", "space_group": "I4/mcm", "property": "orbital make-up of the electronic states", "method": {"name": "r²SCAN, with Löwdin's projections of the states", "program": "our DFT code", "known_error": "In our tests on 61 crystals, our DFT code and VASP agreed within 0.05 eV on a centre and 1 point on a share nine times in ten, but another choice of orbitals often changes a share by 10 to 60% of itself, and typically moves a centre by 0.1 eV, or by 0.3 for an early metal's d and 0.7 for a metal's p."}, "notes": ["Our DFT code projects the states on free atoms' orbitals, made orthogonal by Löwdin's method, and our own script averages over energy, so counts and shares are approximate.", "A shell's centre is the mean energy of the middle 80% of its filled states, over all its element's atoms, and its marks are the means around their 10% and 90% points. Its count includes its share of the bonds, so a formally empty shell has one too.", "What a shell has below the lowest energy that is counted, as in the 2s bands of N, O and F, is left out, so its count can be short.", "Energies are from the valence-band top, and states are counted down to −12 eV, or −17 for Ba 5p and Ga 4s. A shell may have gaps between its marks, so its centre is a mean and needn't be a level. Weight in a distant band can pull a mark far out, and the centre too.", "The shares of the highest filled and the lowest empty state are means over any states that are degenerate with them. Those within 0.3 eV can differ, since a flatter band nearby can outweigh that state.", "The empty d shells of Ba and Sr are projected on for the shares, and not for the counts.", "The d shells of Ba and Sr are wide enough to take in part of the neighbours' states, so their weight in the filled states can be too high.", "These states are calculated without spin–orbit coupling, which would split Ba 5p.", "The remaining notes are on the crystal's structure and ground state.", "The gap in r²SCAN is typically 20 to 30% too narrow, by our tests."], "caution": "Some of these results are doubtful; see the notes after them.", "values": {"filled_shells": {"Ba 5p": {"electrons_per_atom": 5.9, "centre_eV": -10.7, "lower_mark_eV": -10.9, "upper_mark_eV": -10.2}, "Ga 4s": {"electrons_per_atom": 0.5, "centre_eV": -4.63, "lower_mark_eV": -7.0, "upper_mark_eV": -4.2}, "Ga 4p": {"electrons_per_atom": 0.8, "centre_eV": -2.41, "lower_mark_eV": -3.5, "upper_mark_eV": -2.0}, "O 2p": {"electrons_per_atom": 5.2, "centre_eV": -1.26, "lower_mark_eV": -3.2, "upper_mark_eV": -0.3}, "F 2p": {"electrons_per_atom": 5.8, "centre_eV": -4.16, "lower_mark_eV": -4.5, "upper_mark_eV": -3.8}}, "shares_within_0.3_eV_of_the_valence_band_top_percent": {"O 2p": 93, "Sr 4d": 3, "Ba 5d": 1, "the rest": 3}, "shares_within_0.3_eV_of_the_conduction_band_bottom_percent": {"O 2p": 11, "Ga 4s": 10, "Sr 4d": 3, "the rest": 76}, "shares_of_the_highest_filled_state_percent": {"O 2p": 97, "Sr 4d": 2, "the rest": 2}, "shares_of_the_lowest_empty_state_percent": {"Ga 4s": 9, "O 2p": 8, "Sr 4d": 2, "the rest": 81}}, "structure": {"cell": {"a": 6.904, "c": 11.424}, "sites": [["Ba", "4a", 0, 0, 0.25], ["Sr", "8h", 0.1676, 0.6676, 0], ["Ga", "4b", 0, 0.5, 0.25], ["O", "16l", 0.1432, 0.6432, 0.3576], ["F", "4c", 0, 0, 0]], "relaxed_in": "r²SCAN", "starting_structure": "a calculated one from the Materials Cloud three-dimensional crystals database, as copied in the data set Massive Atomic Diversity"}, "ground_state": {"method": "r²SCAN", "program": "our DFT code", "energy_above_hull_meV_per_atom": 0, "magnetic_order": "none"}, "notes_on_the_results": {"notes": ["The highest energy at which Ba 5p holds most of the states is −10.53 eV, and the next band begins 5.65 eV above that.", "The rest of the states lies in shells that aren't named, such as most elements' outer s, or in no orbital, as between the atoms. At the conduction-band bottom it is so large that the named shells are a poor description. Most metals' empty p shells aren't projected on, so their neighbours' counts and shares take in part of that weight."]}, "run_times": {"this_property": ["Our DFT code, r²SCAN single point with density of states, 2 runs (18 atoms, 5×5×5 k-mesh, 10×10×10 k-mesh for the density of states): 13 to 36 s each on 16 vCPUs (AMD EPYC).", "Of these, the runs added for the analysis of the shells used 3.5 vCPU-minutes.", "Of these, the runs added for the analysis of the band edges used 9.6 vCPU-minutes."]}}